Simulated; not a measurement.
{"title": "The residual resistivity of W5Si3 (W5Si3 type) with vacancies on sites of W, 6.2 for each 100 of all its sites, which is 10% of its W sites", "composition, at.%": {"Si": 40.0, "W": 60.0}, "the perfect crystal": "W5Si3 (W5Si3 type), I4/mcm (140)", "series": ["The residual resistivity of W5Si3 (W5Si3 type) with vacancies on sites of W", "The residual resistivity of W5Si3 (W5Si3 type) with defects, about 6 for each 100 of all the crystal's sites", "The residual resistivity of silicides with vacancies on sites of the other element, about 6 for each 100 of all the crystal's sites"], "method": "The Kubo–Greenwood formula, summed by our own script on the levels and velocities of plane-wave PAW DFT in VASP 6.6.1, in r²SCAN, PBEsol and LDA, all on structures that PBEsol relaxed at 400 eV on 2×2×2 k-points. Each method has one self-consistent run on each cell, on 8 other inequivalent k-points, at 400 eV, with a Gaussian smearing of 0.1 eV and the PBE PAW datasets Si and W. The runs have no spin, and no moments were tried. A periodic cell conducts perfectly by itself, so each one's conductivity, as a mean over directions, was summed with an added scattering rate η of 0.1 to 0.5 eV (a Lorentzian's half width), and fitted to 1/(ρ + aη) + cη. The result is the cells' mean ρ, and the extrapolation is our own. The atoms are at rest, so it leaves out phonons, as well as grain boundaries, surfaces, spin–orbit coupling and localisation beyond the cell.", "structures found by": "Three supercells of different shapes each had 72 Si and 120 W sites. In each, 12 random W atoms were taken out. Each cell was shaken and relaxed on the learned potential PET-MAD, and PBEsol then relaxed its atoms and its cell. The disorder is frozen in, and wasn't annealed. We didn't calculate whether the crystal would hold so much, or would hold it in this form, so a real film may instead have other defects, clusters or a second phase.", "our tests": "We compared about 680 of our results with about 3 defects for each 100 sites, in PBEsol, with the dilute limit by another method and program, which they needn't match exactly. In hosts with ample carriers, about 530 defects with no spin gave a median of 0.99 times that limit, with four fifths between 0.78 and 1.22 times, and all between 0.3 and 2.5. Another 70 weak scatterers, whose limit is under 5 µΩ·cm, gave 0.8 to 2.3 times, and 34 that were run with spin 0.2 to 1.9. In semimetals and other hosts with few carriers, 46 gave 0.1 to 3.3 times. That leaves out the cases that we call unresolved and ten whose guests lay in another place, and no larger amount was compared. The functionals share these errors, so their spread is no bound on them.", "lab check": "This method narrowly passed its lab check on crystals. r²SCAN (or PBEsol, for three with moments) was off by a factor of 1.32 on average, where our limit for passing is 1.35, against the measured residual resistivities of 21 crystals with 2 to 26% of vacancies or solutes. It gave 0.6 to 1.3 times the measured value, but 3.5 times for one nitride whose perfect crystal is unstable. It put in the right order all ten pairs that differ only in amount, and whose measured values differ by over 20%. None had interstitials or exchanged atoms, and none was of NiAl, TiN, Ru, Mo, Rh or Ir.", "doubts": ["Spin–orbit coupling, which these values lack, raised the resistivity of a lone defect of their sort by 23% in our other runs."], "results": {"r²SCAN": {"the residual resistivity, in µΩ·cm": 175, "the same from each cell alone, µΩ·cm": [183, 170, 171], "the same from η of 0.2 to 0.6 eV, µΩ·cm": 173, "the same for the perfect crystal, which should give zero, µΩ·cm": 14.2, "states at the Fermi level, per eV and atom": 0.46, "the perfect crystal's states there": 0.45}, "PBEsol": {"the residual resistivity, in µΩ·cm": 168, "the same from each cell alone, µΩ·cm": [176, 164, 164], "the same from η of 0.2 to 0.6 eV, µΩ·cm": 166, "the same for the perfect crystal, which should give zero, µΩ·cm": 14.2, "states at the Fermi level, per eV and atom": 0.49, "the perfect crystal's states there": 0.5}, "LDA": {"the residual resistivity, in µΩ·cm": 166, "the same from each cell alone, µΩ·cm": [174, 162, 163], "the same from η of 0.2 to 0.6 eV, µΩ·cm": 164, "the same for the perfect crystal, which should give zero, µΩ·cm": 13.9, "states at the Fermi level, per eV and atom": 0.5, "the perfect crystal's states there": 0.5}}, "the methods' range, as % of their mean": 5, "the resistivity over the number of defects for each 100 of all the sites, µΩ·cm": {"r²SCAN": 28, "PBEsol": 27, "LDA": 27}, "each element's rough share of the states at the Fermi level within the atoms' spheres, in r²SCAN, %": {"Si": 4, "W": 96}, "the relaxed cells, in PBEsol": {"density, g/cm³": 13.7, "the perfect crystal's density, g/cm³": 14.8, "swelling over the perfect crystal with as many sites, % by volume (unsure by 0.5 points or more)": -2.0, "the largest principal strain of any cell against the perfect crystal, at equal volumes, % (unsure by up to 2 points)": 0.4, "rms move of the atoms from their sites, Å": 0.11, "shortest and typical distance from an atom of the first element to the nearest of the second, Å": {"Si–Si": [2.36, 3.14], "Si–W": [2.43, 2.5], "W–W": [2.42, 2.69]}}, "the first cell": {"vectors, Å": [[-9.528, -9.531, 0.001], [-9.526, 9.529, 0.001], [0.001, 0.0, -14.634]], "atoms, Å": [["Si", -4.88, -4.82, -8.58], ["Si", -4.91, -4.8, -10.95], ["Si", -11.12, 3.16, -9.81], ["Si", -3.19, -1.63, -9.8], ["Si", -11.07, 6.32, -12.44], ["Si", -3.13, 1.59, -12.2], ["Si", -9.54, 0.03, -6.1], ["Si", -9.6, -0.12, -8.57], ["Si", -6.36, -1.58, -7.31], ["Si", -7.93, 3.17, -7.36], ["Si", -6.38, 1.55, -9.8], ["Si", -7.92, 6.37, -9.78], ["Si", -4.79, 4.76, -8.56], ["Si", -4.77, 4.73, -10.99], ["Si", -11.1, -6.43, -9.44], ["Si", -12.54, -1.66, -9.77], ["Si", -11.11, -3.16, -12.09], ["Si", -12.69, 1.64, -12.31], ["Si", -14.26, 4.66, -3.69], ["Si", -14.23, 4.63, -6.07], ["Si", -11.26, 3.1, -4.88], ["Si", -3.16, -1.65, -4.9], ["Si", -11.12, 6.38, -7.36], ["Si", -3.04, 1.68, -7.22], ["Si", -9.6, -9.36, -6.13], ["Si", -9.56, -9.4, -8.5], ["Si", -15.9, -1.59, -7.29], ["Si", -8.06, -6.35, -7.19], ["Si", -15.9, 1.73, -9.76], ["Si", -8.01, -3.24, -9.7], ["Si", -9.4, 0.01, -1.18], ["Si", -9.5, 0.09, -3.63], ["Si", -6.38, -1.61, -2.4], ["Si", -7.85, 3.17, -2.4], ["Si", -6.22, 1.69, -4.85], ["Si", -7.94, 6.39, -4.88], ["Si", -4.71, 4.6, -3.66], ["Si", -14.2, -4.85, -6.05], ["Si", -11.21, -6.26, -5.04], ["Si", -12.64, -1.85, -4.86], ["Si", -11.08, -3.29, -6.74], ["Si", -12.68, 1.61, -7.26], ["Si", -14.28, 4.69, -13.44], ["Si", -14.3, 4.67, -1.19], ["Si", -11.18, 3.2, -14.49], ["Si", -3.12, -1.59, -0.01], ["Si", -11.12, 6.4, -2.41], ["Si", -3.37, 1.7, -2.45], ["Si", -9.52, -9.5, -1.24], ["Si", -9.56, -9.5, -3.68], ["Si", -15.9, -1.59, -2.46], ["Si", -7.97, -6.34, -2.5], ["Si", -15.68, 1.67, -4.88], ["Si", -7.98, -3.21, -5.08], ["Si", -9.48, -0.06, -10.98], ["Si", -9.28, 0.01, -13.41], ["Si", -6.45, -1.44, -12.18], ["Si", -7.96, 3.12, -12.32], ["Si", -6.42, 1.47, -14.61], ["Si", -7.97, 6.31, -14.44], ["Si", -4.76, 4.75, -13.41], ["Si", -4.82, 4.65, -1.25], ["Si", -11.11, -6.35, -0.05], ["Si", -12.69, -1.64, -0.01], ["Si", -11.15, -3.17, -2.59], ["Si", -12.72, 1.62, -2.42], ["Si", -9.51, -9.5, -10.97], ["Si", -9.51, -9.5, -13.42], ["Si", -15.88, -1.59, -12.23], ["Si", -7.9, -6.29, -12.0], ["Si", -15.71, 1.71, -0.02], ["Si", -7.89, -3.02, -14.63], ["W", -5.53, -2.66, -9.77], ["W", -8.81, 7.4, -12.17], ["W", -4.77, 0.02, -10.98], ["W", -9.53, 4.77, -11.18], ["W", -12.15, 5.49, -9.77], ["W", -2.11, -0.74, -12.21], ["W", -10.25, 7.41, -9.75], ["W", -7.42, -0.76, -9.66], ["W", -6.92, 5.47, -12.19], ["W", -4.07, -2.64, -12.18], ["W", -10.24, 2.15, -7.34], ["W", -4.01, 2.6, -9.76], ["W", -9.52, 4.77, -8.64], ["W", -4.72, 0.01, -8.53], ["W", -7.42, 0.74, -7.29], ["W", -6.93, 3.99, -9.8], ["W", -5.47, 2.6, -7.38], ["W", -12.16, 4.07, -7.38], ["W", -2.14, 0.69, -9.77], ["W", -8.82, 2.1, -9.79], ["W", -14.98, -2.62, -9.76], ["W", -8.84, -2.17, -12.21], ["W", -14.26, -0.01, -10.97], ["W", -9.62, -4.81, -10.82], ["W", -12.16, -4.12, -9.83], ["W", -11.62, -0.69, -12.23], ["W", -16.91, -0.69, -9.75], ["W", -6.89, -3.98, -12.28], ["W", -13.56, -2.62, -12.21], ["W", -5.52, -2.65, -4.87], ["W", -8.82, 7.42, -7.33], ["W", -4.71, 0.05, -6.1], ["W", -9.56, 4.75, -6.1], ["W", -12.12, 5.45, -4.86], ["W", -2.15, -0.7, -7.32], ["W", -10.22, 7.45, -4.91], ["W", -7.37, -0.72, -4.91], ["W", -6.9, 5.49, -7.32], ["W", -4.08, -2.68, -7.3], ["W", -13.57, 2.62, -9.77], ["W", -9.6, -4.71, -8.26], ["W", -14.27, -0.02, -8.55], ["W", -16.93, 0.76, -7.32], ["W", -15.02, 2.59, -7.37], ["W", -12.2, -5.39, -7.41], ["W", -11.67, 0.69, -9.78], ["W", -8.83, -7.37, -9.78], ["W", -10.28, 2.19, -2.42], ["W", -9.54, 4.75, -3.58], ["W", -4.76, -0.06, -3.67], ["W", -7.3, 0.74, -2.49], ["W", -6.89, 4.08, -4.88], ["W", -12.17, 4.06, -2.41], ["W", -2.2, 0.74, -4.86], ["W", -8.8, 2.21, -4.87], ["W", -14.99, -2.66, -4.88], ["W", -8.85, -2.22, -7.34], ["W", -14.23, -0.03, -6.1], ["W", -11.67, -0.8, -7.32], ["W", -10.17, -2.05, -4.77], ["W", -16.92, -0.65, -4.9], ["W", -6.86, -4.05, -7.26], ["W", -13.56, -2.67, -7.34], ["W", -5.43, -2.56, -14.63], ["W", -8.82, 7.42, -2.47], ["W", -4.82, -0.03, -1.23], ["W", -9.53, 4.78, -1.05], ["W", -12.19, 5.51, -0.04], ["W", -2.17, -0.66, -2.43], ["W", -10.19, 7.41, -0.02], ["W", -6.9, 5.49, -2.46], ["W", -4.08, -2.67, -2.46], ["W", -10.33, -7.38, -2.45], ["W", -9.57, -4.72, -3.86], ["W", -14.21, -0.05, -3.68], ["W", -16.92, 0.74, -2.45], ["W", -6.93, -5.49, -4.89], ["W", -15.02, 2.6, -2.45], ["W", -12.15, -5.46, -2.39], ["W", -11.73, 0.63, -4.87], ["W", -8.76, -7.38, -4.81], ["W", -10.25, 2.12, -12.2], ["W", -4.08, 2.61, -14.59], ["W", -4.73, -0.02, -13.42], ["W", -6.91, 4.03, -14.61], ["W", -5.49, 2.55, -12.19], ["W", -12.19, 4.11, -12.14], ["W", -2.13, 0.73, -0.02], ["W", -8.83, 2.17, -0.03], ["W", -15.03, -2.64, -0.02], ["W", -8.79, -2.08, -2.41], ["W", -14.25, 0.0, -1.22], ["W", -9.52, -4.7, -1.3], ["W", -12.15, -4.05, -14.61], ["W", -11.64, -0.71, -2.41], ["W", -10.24, -2.12, 0.0], ["W", -16.89, -0.68, -0.01], ["W", -6.9, -4.04, -2.44], ["W", -13.61, -2.69, -2.42], ["W", -10.21, -7.37, -12.25], ["W", -9.52, -4.76, -13.4], ["W", -14.25, 0.01, -13.43], ["W", -16.89, 0.74, -12.21], ["W", -6.94, -5.46, 0.0], ["W", -15.0, 2.61, -12.17], ["W", -12.15, -5.51, -12.21], ["W", -11.65, 0.68, -14.62], ["W", -8.76, -7.37, -0.01]]}, "run_times": ["relaxations with the learned potential PET-MAD, and not DFT, 4 runs (180 to 192 atoms): 29 to 774 s each on 4 vCPUs (AMD EPYC, Intel Xeon).", "PBEsol relaxation, in VASP, 4 runs (180 to 192 atoms): 840 to 1,689 s each on 32 vCPUs (AMD EPYC, Intel Xeon).", "r²SCAN single point with optical matrix elements, in VASP, 6 runs (180 to 192 atoms): 1,108 to 2,710 s each on 32 vCPUs (AMD EPYC).", "PBEsol single point with optical matrix elements, in VASP, 6 runs (180 to 192 atoms): 904 to 2,675 s each on 32 vCPUs (AMD EPYC, Intel Xeon).", "LDA single point with optical matrix elements, in VASP, 6 runs (180 to 192 atoms): 924 to 1,742 s each on 32 vCPUs (AMD EPYC, Intel Xeon)."]}